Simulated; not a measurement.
{"formula": "La2CoCu3As4", "space_group": "P-4m2", "property": "orbital make-up of the electronic states", "method": {"name": "r²SCAN, with Löwdin's projections of the states", "program": "our DFT code", "known_error": "In our tests on 61 crystals, our DFT code and VASP agreed within 0.05 eV on a centre and 1 point on a share nine times in ten, but another choice of orbitals often changes a share by 10 to 60% of itself, and typically moves a centre by 0.1 eV, or by 0.3 for an early metal's d and 0.7 for a metal's p."}, "notes": ["Our DFT code projects the states on free atoms' orbitals, made orthogonal by Löwdin's method, and our own script averages over energy, so counts and shares are approximate.", "A shell's centre is the mean energy of the middle 80% of its filled states, over all its element's atoms, and its marks are the means around their 10% and 90% points. Its count includes its share of the bonds, so a formally empty shell has one too.", "Energies are from the Fermi level, and states are counted down to −12 eV, or −17 for La 5d, As 4s and As 4p. A shell may have gaps between its marks, so its centre is a mean and needn't be a level. Weight in a distant band can pull a mark far out, and the centre too.", "Densities of states are of both spins, and are converged to about 5%, except beside narrow peaks and in dips. Those at the Fermi level are averaged over about 0.1 eV, so beside a steep edge they take in its tail.", "The rest of the states lies in shells that aren't named, such as most elements' outer s, or in no orbital, as between the atoms. Most metals' empty p shells aren't projected on, so their neighbours' counts and shares take in part of that weight.", "The d shell of La is wide enough to take in part of the neighbours' states, so its weight in the filled states and at the Fermi level can be too high.", "The f shell of La is empty in the free atom, so its count is mixed in from other states, and its weight in the filled states and at the Fermi level depends much on the projection.", "The remaining notes are on the crystal's structure and ground state.", "r²SCAN puts the magnetic metals Cr, Fe and Co too low in energy beside many of their compounds, so one that has been made can seem unstable, most of all where that element is among its competing phases.", "r²SCAN can give a metal moments that are too large, or that the real one lacks, and can choose the wrong order."], "caution": "The crystal's structure or ground state is in some doubt; see the notes after the results.", "values": {"filled_shells": {"La 5d": {"electrons_per_atom": 2.2, "centre_eV": null, "lower_mark_eV": null, "upper_mark_eV": -0.7}, "La 4f": {"electrons_per_atom": 0.2, "centre_eV": -1.91, "lower_mark_eV": -5.2, "upper_mark_eV": -0.2}, "Co 3d": {"electrons_per_atom": 7.9, "centre_eV": -2.07, "lower_mark_eV": -4.0, "upper_mark_eV": -0.5}, "Cu 3d": {"electrons_per_atom": 9.7, "centre_eV": -3.78, "lower_mark_eV": -4.9, "upper_mark_eV": -2.5}, "As 4s": {"electrons_per_atom": 1.6, "centre_eV": -11.68, "lower_mark_eV": -13.0, "upper_mark_eV": -5.9}, "As 4p": {"electrons_per_atom": 3.8, "centre_eV": -4.06, "lower_mark_eV": -6.3, "upper_mark_eV": -1.2}}, "states_at_the_fermi_level_per_eV_per_atom": 0.36, "mean_states_per_eV_per_atom_in_ranges_from_the_fermi_level": {"−1.5 to 0 eV": 0.48, "−0.3 to 0 eV": 0.39, "0 to 0.3 eV": 0.24, "0 to 1.5 eV": 0.47}, "shares_at_the_fermi_level_percent": {"Co 3d": 33, "As 4p": 30, "La 5d": 14, "Cu 3d": 8, "La 4f": 6, "As 4s": 3, "the rest": 6}, "states_at_the_fermi_level_per_eV_per_atom_of_its_element": {"La 5d": 0.25, "La 4f": 0.1, "Co 3d": 1.17, "Cu 3d": 0.095, "As 4s": 0.024, "As 4p": 0.27}}, "structure": {"cell": {"a": 4.305, "c": 9.776}, "sites": [["La", "2g", 0, 0.5, 0.2445], ["Co", "1a", 0, 0, 0], ["Cu", "1b", 0.5, 0.5, 0], ["Cu", "2g", 0, 0.5, 0.6244], ["As", "1c", 0.5, 0.5, 0.5], ["As", "1d", 0, 0, 0.5], ["As", "2g", 0, 0.5, 0.8712]], "relaxed_in": "r²SCAN", "starting_structure": "a calculated one from the Alexandria database"}, "ground_state": {"method": "r²SCAN", "program": "our DFT code", "energy_above_hull_meV_per_atom": 114, "magnetic_order": "antiferromagnetic"}, "notes_on_the_results": {"notes": ["Part of La 5d lies far down, among the s bands, which pull its lower mark down to −9.7 eV, and can pull its centre too, which comes out at −3.40 eV, so neither is given as a value.", "Within 1.5 eV of the Fermi level the density of states, per eV and atom and averaged over about 0.1 eV, is highest (1.06) at the upper end of that range. Within 1.5 eV of the Fermi level it is lowest (0.20) at +0.25 eV.", "The remaining notes are on the crystal's structure and ground state.", "In its magnetic order, a distortion shifts atoms by up to 0.01 Å, which is averaged out in the structure that is given."]}, "run_times": {"this_property": ["Our DFT code, r²SCAN single point with density of states (20 atoms, 200 k-points, 1,215-point k-mesh for the density of states, spin-polarised): 6.0 min on 16 vCPUs (Intel Xeon)."]}}